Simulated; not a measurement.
{"formula": "Mg2NbRh5B2", "space_group": "P4/mbm", "property": "electric field gradients and quadrupole couplings", "method": {"name": "r²SCAN", "program": "dft", "known_error": "In our tests on 74 crystals, 83 quadrupole couplings of various elements lay typically 10% from the measured ones, and within 25% four times in five, though small ones can be far off."}, "notes": ["The gradients are for atoms at rest. Vzz is the tensor's principal value of largest size. A coupling is the size of eQVzz/h, for the isotope's tabulated quadrupole moment Q (Stone, IAEA, INDC(NDS)-0833, 2021). A site's number counts its element's sites in the structure's order."], "caution": "Some of these results are doubtful; see the notes after them.", "values": {"sites": {"Mg": {"Vzz_1e21_V_per_m2": -0.15, "asymmetry": 0.2, "isotope": "25Mg", "quadrupole_coupling_size_MHz": 0.703, "highest_NQR_line_MHz": 0.209}, "Nb": {"Vzz_1e21_V_per_m2": -6.61, "asymmetry": 0.0, "isotope": "93Nb", "quadrupole_coupling_size_MHz": 51.2, "highest_NQR_line_MHz": 8.53}, "Rh1": {"Vzz_1e21_V_per_m2": 6.46, "asymmetry": 0.64}, "Rh2": {"Vzz_1e21_V_per_m2": 2.32, "asymmetry": 0.8}, "B": {"Vzz_1e21_V_per_m2": -0.18, "asymmetry": 0.69, "Vzz_axis": "along c", "isotope": "11B", "quadrupole_coupling_size_MHz": 0.173, "highest_NQR_line_MHz": 0.093}}}, "structure": {"cell": {"a": 9.485, "c": 2.962}, "sites": [["Mg", "4g", 0.1766, 0.6766, 0], ["Nb", "2a", 0, 0, 0], ["Rh", "2c", 0, 0.5, 0.5], ["Rh", "8j", 0.0716, 0.2196, 0.5], ["B", "4g", 0.379, 0.879, 0]], "relaxed_in": "r²SCAN", "starting_structure": "a calculated one from the Alexandria database"}, "ground_state": {"method": "r²SCAN", "program": "dft", "energy_above_hull_meV_per_atom": 49, "magnetic_order": "none"}, "notes_on_the_results": {"notes": ["By Löwdin's projections, B's p orbital along the axis of Vzz holds 0.85 electrons, and the two across it 0.89 each on average. These counts move charge from anions to cations, so they compare only between sites with like neighbours, and to about 0.03 electron. In our tests an imbalance of under 0.2 electron followed the gradient poorly.", "At Mg, Nb, Rh1 and Rh2, a coarser mesh of k-points may change the gradient by up to a quarter, or by 0.04 × 10²¹ V/m² where it is small.", "Where the asymmetry is near 1, Vzz's sign and axis say little."]}, "run_times": {"this_property": ["r²SCAN single point with electric field gradients, 2 runs (20 atoms): 17 s (324 k-points) and 18 s (700 k-points) on 16 vCPUs (Intel Xeon).", "r²SCAN single point (20 atoms, 324 k-points): 23 s on 16 vCPUs (Intel Xeon).", "Together these used 15 vCPU-minutes."]}}